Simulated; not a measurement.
{"formula": "Ba2Al3Ge", "space_group": "Pmm2", "property": "plasma frequency and Fermi velocity", "method": {"name": "r²SCAN", "program": "The DFT code and BoltzTraP2 26.3.1", "known_error": "In our tests on 28 metals, its plasma frequencies missed the measured ones by 13% in the median and were mostly too high, most of all in the magnets Fe and FeSn, at 1.7 and 2.6 times the measured."}, "notes": ["BoltzTraP2 interpolated the bands from 195 irreducible k-points. The sums over the Fermi surface are at 300 K, without spin–orbit coupling. The plasma frequency is Drude's, unscreened. All electrons are taken to have one mean free path λ, which isn't calculated. Correlations that make electrons heavier are left out."], "values": {"plasma_frequency_eV": 2.43, "rms_fermi_velocity_1e5_m_per_s": 3.69, "resistivity_times_mean_free_path_1e-16_ohm_m2": 31.6, "lowest_plasma_frequency_eV": 2.2, "highest_plasma_frequency_eV": 2.54, "resistivity_times_mean_free_path_along_best_axis_1e-16_ohm_m2": 28.8, "resistivity_times_mean_free_path_along_worst_axis_1e-16_ohm_m2": 38.6}, "structure": {"cell": {"a": 4.486, "b": 5.196, "c": 7.754}, "sites": [["Ba", "1a", 0, 0, 0], ["Ba", "1c", 0.5, 0, 0.4894], ["Al", "1b", 0, 0.5, 0.3268], ["Al", "1b", 0, 0.5, 0.6645], ["Al", "1d", 0.5, 0.5, 0.83], ["Ge", "1d", 0.5, 0.5, 0.1589]], "relaxed_in": "r²SCAN", "starting_structure": "a calculated one from the Alexandria database"}, "ground_state": {"method": "r²SCAN", "program": "dft", "energy_above_hull_meV_per_atom": 28, "magnetic_order": "none"}, "notes_on_the_results": {"notes": ["The plasma frequency is 2.54 eV along c, 2.54 along a and 2.20 along b, with a root mean square of 2.43. On their own k-mesh, these sums have 0.50 states per eV and atom at the Fermi level.", "The resistivity times λ is 28.8 × 10⁻¹⁶ Ω m² along a, 29.2 along c and 38.6 along b, with a harmonic mean of 31.6."]}, "run_times": {"this_property": ["r²SCAN single point with band energies (6 atoms, 240 k-points, bands at 84 k-points): 13 s on 4 vCPUs (AMD EPYC).", "r²SCAN single point with band energies, 2 runs (6 atoms, 240 k-points): 8 s (bands at 195 k-points) and 11 s (bands at 320 k-points) on 16 vCPUs (AMD EPYC).", "BoltzTraP2, band interpolation and Boltzmann transport, 2 runs (6 atoms, 4 bands): 3 s (84 irreducible k-points) and 3 s (195 irreducible k-points) on 4 vCPUs (AMD EPYC).", "Together these used 6.3 vCPU-minutes."]}}